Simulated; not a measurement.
{"formula": "Bi2S3", "space_group": "Pnma", "property": "the elastic constants, and the bulk, shear and Young's moduli", "method": {"name": "small strains, starting from the crystal as relaxed in rev-vdW-DF2", "program": "VASP 6.6.1", "run_in": "rev-vdW-DF2", "as_run": ["VASP strained the relaxed crystal, in rev-vdW-DF2."], "by_quantity": ["bulk modulus: rev-vdW-DF2, Hill's mean"], "in_general": "The cell is strained slightly along each independent direction, its atoms are relaxed, and the elastic constants are read from the stresses, in the ground state's own method and magnetic order. The moduli are Hill's means for a dense polycrystal at 0 K. They say how a perfect crystal gives at first, and nothing of when it yields or breaks. Our DFT code, VASP or ABINIT gives the forces and stresses, and our own scripts fit the constants to them. Outside our DFT code they also relax the atoms, and they correct VASP's stress for its cutoff."}, "notes": ["VASP strained the relaxed crystal, in rev-vdW-DF2."], "values": {"bulk_modulus_in_GPa": 37, "shear_modulus_in_GPa": 19, "Young's_modulus_in_GPa": 49}, "structure": {"cell": {"a": 11.301, "b": 4.006, "c": 11.071}, "sites": [["Bi", "4c", 0.0083, 0.25, 0.1742], ["Bi", "4c", 0.3364, 0.25, 0.9671], ["S", "4c", 0.0502, 0.25, 0.6296], ["S", "4c", 0.2167, 0.25, 0.305], ["S", "4c", 0.3777, 0.25, 0.5571]], "relaxed_in": "rev-vdW-DF2", "starting_structure": "a measured one from the Crystallography Open Database"}, "notes_on_the_results": {"notes": ["Elastic constants in GPa (atoms relaxed under strains of about 1%, x along a and y in the plane of a and b): C₁₁ = 46.2, C₁₂ = 23.8, C₁₃ = 20.3, C₂₂ = 87.9, C₂₃ = 28.1, C₃₃ = 67.3, C₄₄ = 32.2, C₅₅ = 23.0, C₆₆ = 8.7.", "A polycrystal, by Hill's mean: bulk modulus 36.8 GPa, shear modulus 19.3 GPa, Young's modulus 49.3 GPa, Poisson's ratio 0.28."]}, "run_times": {"this_calculation": ["The learned potential PET-OMat, finite-difference Hessian to precondition DFT's relaxation, 7 runs (20 atoms): 10 to 14 s each on 4 vCPUs (AMD EPYC), summing to 87 s.", "VASP, rev-vdW-DF2 relaxation in a fixed cell for the elastic constants, 7 runs (20 atoms, 40 k-points): from 4.1 min (2 steps) to 7.4 min (3 steps) on 32 vCPUs (AMD EPYC), summing to 40 min.", "Together these used 21 vCPU-hours."]}}